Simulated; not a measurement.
{"formula": "Li2GaVO4", "space_group": "P-1", "property": "Bader charges", "method": {"name": "r²SCAN+U (U = 1 eV on V), with Bader's analysis of the density", "program": "our DFT code", "known_error": "In our tests on over 100 crystals, our DFT code's and VASP's mean charges of an element differed by 0.01 e in the median, and by about 0.3 e at most, in perchlorates, where our DFT code's match a calculation with all the electrons."}, "notes": ["A Bader charge is not an oxidation state: in a salt it's usually smaller, and in an alloy it also counts how the atoms share the space.", "Our own script averages the atoms' charges, and gives any maximum of the density on a bond between two like atoms of a non-metal or metalloid to those atoms.", "The remaining notes are on the crystal's structure and ground state.", "In our tests on oxides, the gap in r²SCAN with a U missed measured ones by 0.5 eV on average, and was about as often too wide as too narrow.", "r²SCAN+U can choose the wrong magnetic order, or give one to a crystal that really has none."], "structure": {"cell": {"a": 5.075, "b": 5.9, "c": 7.711, "alpha": 79.44, "beta": 71.3, "gamma": 89.74}, "sites": [["Li", "2i", 0.5004, 0.0807, 0.6679], ["Li", "2i", 0.4971, 0.2424, 0.0052], ["Li", "2i", 0.4991, 0.5919, 0.6667], ["Ga", "1a", 0, 0, 0], ["Ga", "2i", -0.003, 0.1619, 0.3334], ["V", "1c", 0, 0.5, 0], ["V", "2i", 0.0009, 0.6628, 0.3342], ["O", "2i", 0.2238, 0.1225, 0.5039], ["O", "2i", 0.2257, 0.9566, 0.1709], ["O", "2i", 0.2248, 0.2895, 0.841], ["O", "2i", 0.228, 0.7989, 0.8361], ["O", "2i", 0.225, 0.4491, 0.1739], ["O", "2i", 0.23, 0.6274, 0.5065]], "relaxed_in": "r²SCAN+U (U = 1 eV on V)", "starting_structure": "a calculated one from the Materials Project"}, "values": {"mean_charges_e": {"Li": 0.9, "Ga": 1.95, "V": 1.91, "O": -1.42}, "mean_basin_volumes_Å3": {"Li": 3.0, "Ga": 6.9, "V": 7.7, "O": 12.8}}, "ground_state": {"method": "r²SCAN+U", "program": "our DFT code", "energy_above_hull_meV_per_atom": 33, "magnetic_order": "antiferromagnetic"}, "run_times": {"this_property": ["Our DFT code, r²SCAN+U single point with Bader charges (48 atoms, 144 k-points, spin-polarised): 3.5 min on 16 vCPUs (Intel Xeon)."]}}